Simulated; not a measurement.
{"formula": "RuIn3", "space_group": "P4_2/mnm", "property": "the gap and the moments in a hybrid functional", "method": {"name": "a hybrid functional, starting from the crystal as relaxed in r²SCAN", "program": "dft", "settings": {"hybrid": "PBE0"}, "run_in": "PBE0", "as_run": ["The DFT code calculated the crystal as relaxed in r²SCAN, with no atom moved, in PBE0, which has 25% exact exchange at every range, with the rest of exchange and correlation from PBE."], "in_general": "Bands and any moments are made self-consistent in the hybrid from the ground state's magnetic order, with atoms held and without spin–orbit coupling. The less a crystal screens, the more exact exchange it needs. In our tests against 125 nonmagnetic solids' measured gaps, HSE06 was mostly nearer where PBE0 gave under 5 eV, which averaged 0.5 too wide. PBE0 was nearer above. Beyond 6.5 eV both fell short. The DFT code gives the levels and the moments, and our own scripts find the band edges among them."}, "notes": ["The DFT code calculated the crystal as relaxed in r²SCAN, with no atom moved, in PBE0, which has 25% exact exchange at every range, with the rest of exchange and correlation from PBE."], "structure": {"cell": {"a": 7.023, "c": 7.298}, "sites": [["Ru", "4f", 0.1561, 0.1561, 0], ["In", "4c", 0, 0.5, 0], ["In", "8j", 0.3449, 0.3449, 0.2636]], "relaxed_in": "r²SCAN", "starting_structure": "a calculated one from the Materials Project"}, "values": {"band_gap_by_PBE0_in_eV": 1.15}, "notes_on_the_results": {"notes": ["Band gap (PBE0): 1.15 eV, indirect, from a point near k = (0.46, 0.42, 0.5) to a point near k = (0, 0, 0.4). The least direct gap is 1.68 eV, at a point near k = (0.46, 0.42, 0.5). r²SCAN's own gap is 0.39 eV, and its least direct gap is 0.77 eV. Here k is in the reciprocal axes of the conventional cell."]}, "run_times": {"this_calculation": ["PBE0 single point (16 atoms, 54 k-points): 29 s on 16 vCPUs (AMD EPYC).", "PBE0 single point with band energies (16 atoms, 54 k-points, bands at 10 k-points): 2.1 min on 16 vCPUs (Intel Xeon).", "Together these used 41 vCPU-minutes."]}}